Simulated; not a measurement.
{"formula": "AuInSnS3", "space_group": "Cmcm", "property": "orbital make-up of the electronic states", "method": {"name": "r²SCAN, with Löwdin's projections of the states", "program": "our DFT code", "known_error": "In our tests on 61 crystals, our DFT code and VASP agreed within 0.05 eV on a centre and 1 point on a share nine times in ten, but another choice of orbitals often changes a share by 10 to 60% of itself, and typically moves a centre by 0.1 eV, or by 0.3 for an early metal's d and 0.7 for a metal's p."}, "notes": ["Our DFT code projects the states on free atoms' orbitals, made orthogonal by Löwdin's method, and our own script averages over energy, so counts and shares are approximate.", "A shell's centre is the mean energy of the middle 80% of its filled states, over all its element's atoms, and its marks are the means around their 10% and 90% points. Its count includes its share of the bonds, so a formally empty shell has one too.", "Energies are from the valence-band top, and states are counted down to −12 eV, or −17 for In 5s, In 5p, Sn 5s, Sn 5p and S 3p. A shell may have gaps between its marks, so its centre is a mean and needn't be a level. Weight in a distant band can pull a mark far out, and the centre too.", "The shares of the highest filled and the lowest empty state are means over any states that are degenerate with them. Those within 0.3 eV can differ, since a flatter band nearby can outweigh that state.", "The rest of the states lies in shells that aren't named, such as most elements' outer s, or in no orbital, as between the atoms. Most metals' empty p shells aren't projected on, so their neighbours' counts and shares take in part of that weight.", "These states are calculated without spin–orbit coupling, which would split Au 5d, In 5p and Sn 5p."], "structure": {"cell": {"a": 3.842, "b": 14.207, "c": 10.196}, "sites": [["Au", "4c", 0, 0.3435, 0.25], ["In", "4a", 0, 0, 0], ["Sn", "4c", 0, 0.6844, 0.25], ["S", "4c", 0, 0.0548, 0.25], ["S", "8f", 0, 0.3747, 0.0248]], "relaxed_in": "r²SCAN", "starting_structure": "a calculated one from the Open Quantum Materials Database"}, "values": {"filled_shells": {"Au 5d": {"electrons_per_atom": 9.5, "centre_eV": -4.08, "lower_mark_eV": -5.6, "upper_mark_eV": -2.1}, "In 5s": {"electrons_per_atom": 0.9, "centre_eV": -6.76, "lower_mark_eV": -13.6, "upper_mark_eV": -3.5}, "In 5p": {"electrons_per_atom": 1.6, "centre_eV": null, "lower_mark_eV": null, "upper_mark_eV": -2.3}, "Sn 5s": {"electrons_per_atom": 1.8, "centre_eV": -5.99, "lower_mark_eV": -8.9, "upper_mark_eV": -0.7}, "Sn 5p": {"electrons_per_atom": 1.8, "centre_eV": null, "lower_mark_eV": null, "upper_mark_eV": -1.6}, "S 3p": {"electrons_per_atom": 4.6, "centre_eV": -3.35, "lower_mark_eV": -6.4, "upper_mark_eV": -1.3}}, "shares_within_0.3_eV_of_the_valence_band_top_percent": {"S 3p": 45, "Sn 5s": 21, "Au 5d": 18, "Sn 5p": 7, "In 5s": 1, "the rest": 8}, "shares_within_0.3_eV_of_the_conduction_band_bottom_percent": {"S 3p": 31, "Sn 5p": 24, "In 5s": 20, "Au 5d": 4, "Sn 5s": 2, "In 5p": 2, "the rest": 18}, "shares_of_the_highest_filled_state_percent": {"S 3p": 47, "Sn 5s": 21, "Au 5d": 18, "Sn 5p": 7, "the rest": 7}, "shares_of_the_lowest_empty_state_percent": {"In 5s": 33, "S 3p": 32, "Sn 5p": 16, "Sn 5s": 6, "the rest": 13}}, "ground_state": {"method": "r²SCAN", "program": "our DFT code", "energy_above_hull_meV_per_atom": 23, "magnetic_order": "none"}, "notes_on_the_results": {"notes": ["Part of In 5p lies far down, among the s bands, which pull its lower mark down to −13.8 eV, and can pull its centre too, which comes out at −7.00 eV, so neither is given as a value.", "Part of Sn 5p lies far down, among the s bands, which pull its lower mark down to −11.5 eV, and can pull its centre too, which comes out at −4.41 eV, so neither is given as a value.", "The remaining notes are on the crystal's structure and ground state.", "At its size, the gap in r²SCAN is typically 20 to 40% too narrow, by our tests, and can be under half the real one."]}, "run_times": {"this_property": ["Our DFT code, r²SCAN single point with density of states (12 atoms, 192 k-points, 1,350-point k-mesh for the density of states): 29 s on 16 vCPUs (AMD EPYC)."]}}